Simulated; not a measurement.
{"formula": "SrAu2In2", "space_group": "I4/mmm", "property": "optical response and colour of a metal", "method": {"name": "r²SCAN", "program": "dft", "known_error": "In our tests on 21 metals, its reflectance near 633 nm missed the measured one by 4 percentage points in the median, but by 19 to 28 in copper, TiN and AuAl₂, and in an earlier test by 38 in VN."}, "notes": ["The spectrum is that of independent particles, without local fields or spin–orbit coupling. The free electrons' damping isn't calculated, but taken as 0.1 eV. The transitions between bands are smeared by 0.1 eV, and their lifetimes, which would smooth peaks and dips, are left out.", "A reflectance is a flat surface's at normal incidence, and the colour is that of its mirror reflection in daylight. They and ε are means over polarisations. The film is free-standing and has that mean ε, and the sunlight is AM1.5G. The sphere is far smaller than the wavelength, and a value for a range is a mean over photon energy. The dip is the lowest clear local minimum from 390 to 750 nm, and its place is only rough.", "r²SCAN puts the filled d bands of Au too high, so any transitions from them begin too low, in a true metal by some tenths of an eV.", "The lowest plasmon is taken as the first energy at which ε₁ rises through zero with an ε₂ under 2, or under 5 if that zero is sharp. The strongest peak of energy loss can lie far higher. Over 8 eV ε₁ often grazes zero, so the plasmon can be many eV wide, and another zero could have counted. Its energy hasn't been tested against measurement."], "values": {"unscreened_plasma_energy_of_free_electrons_eV": 6.05, "least_unscreened_plasma_energy_over_polarisations_eV": 5.4, "polarisation_of_plasmon_and_onset": "across c", "lowest_plasmon_eV": 10.05, "interband_onset_eV": null, "reflectance_percent": {"450 nm": 50, "550 nm": 68, "633 nm": 70, "650 nm": 69}, "permittivity_at_633_nm": {"ε1": -14, "ε2": 17}, "dip_in_reflectance": {"wavelength_nm": 740, "reflectance_percent": 65}, "interband_ε2": {"0.5 eV": 39, "0.75 eV": 20, "1 eV": 24, "1.25 eV": 23, "1.5 eV": 19, "2 eV": 15, "3 eV": 7.7, "5 eV": 5.5}, "plasmonic_quality_−ε1/ε2_at_633_nm": 0.83, "colour_CIELAB": {"L*": 86, "a*": -3, "b*": 14, "C*": 14}, "sunlight_absorbed_by_an_opaque_piece_percent": 31, "daylight_through_a_10_nm_film_percent": 34, "width_of_hyperbolic_range_eV": 0.0, "absorption_of_a_small_sphere_in_water_um2_per_um3": {"400 to 700 nm": 26, "700 to 1350 nm": 5.1}, "mean_interband_ε2_from_800_to_2500_nm": 24}, "structure": {"cell": {"a": 4.511, "c": 12.216}, "sites": [["Sr", "2a", 0, 0, 0], ["Au", "4e", 0, 0, 0.388], ["In", "4d", 0, 0.5, 0.25]], "relaxed_in": "r²SCAN", "starting_structure": "a calculated one from the Open Quantum Materials Database"}, "ground_state": {"method": "r²SCAN", "program": "dft", "energy_above_hull_meV_per_atom": 16, "magnetic_order": "none"}, "notes_on_the_results": {"notes": ["The free electrons' plasma energy is 6.05 eV (6.4 across c and 5.4 along c). The plasmon is given for light polarised across c, where the crystal conducts best. With the transitions between bands, the lowest plasmon lies at 10.05 eV, where that polarisation's ε₁ rises through zero and ε₂, with the free electrons' part, is 1.2. By axis, the lowest plasmons are: none under 8 eV across c and 7.74 eV (a zero at 0.99 eV is too damped) along c.", "Up to 8 eV, the mean ε₂ of the transitions between bands has a local peak of 29 at 1.1 eV. For light polarised across c, the ε₂ of the transitions between bands is already over 1 at 0.3 eV, the lowest energy that is looked at, so no onset is given. A clear window, in which it stays under 1 just above the plasmon, is looked for only where the plasmon lies under 5 eV.", "At 633 nm, depending on the polarisation, it reflects 71% across c and 69% along c, a contrast of 2 points.", "The absorption of a small sphere of it in water has no strong, clear peak between 0.5 and 5 eV, but rises to 85 μm² per μm³ by 5 eV. The sphere's plasmon needs ε₁ near −3.5 and a small ε₂.", "From 3.34 eV to 3.63 eV, ε₁ is negative for one polarisation and positive for another, and that is the widest of several such stretches. But to count as hyperbolic it has to be larger in size than ε₂ in both, and no such range is 0.05 eV wide. Within that stretch it comes nearest at 3.48 eV, where ε is −3.5 + 7.1i across c and 0.97 + 8.7i along c.", "The remaining notes are on the crystal's structure and ground state.", "The crystal lies 16 meV per atom above another structure of this formula, a measured one (COD 4308152) in space group Pnma."]}, "run_times": {"this_property": ["r²SCAN single point with independent-particle optics (5 atoms, 512 k-points, 79 bands, k·p interpolation between the k-points): 39 s on 4 vCPUs (AMD EPYC)."]}}